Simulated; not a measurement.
{"formula": "Se", "space_group": "C222_1", "property": "lattice thermal conductivity", "of": {"temperature_K": 300}, "method": {"name": "harmonic phonons by finite displacements in r²SCAN+rVV10", "program": "Our DFT code for the forces and phonopy 4.13 for the interpolation, with our own scripts for the force constants and sums", "known_error": "In our tests of r²SCAN, 11 of 136 crystals with a measured structure had an imaginary mode, and in 7 crystals whose lowest mode was at 20i to 73i cm⁻¹, VASP's lay within 9 cm⁻¹ of it."}, "notes": ["Wavevectors q are in the reciprocal axes of the conventional cell. After ≡ comes the shortest equivalent one.", "The remaining notes are on the crystal's structure and ground state.", "The crystal's relaxation began in space group C2 with 4 atoms in the primitive cell, and ended within 0.03 Å of the higher symmetry of space group C222_1.", "The gap in r²SCAN+rVV10 is typically 20 to 30% too narrow, by our tests."], "caution": "The crystal's structure or ground state is in some doubt; see the notes after the results.", "structure": {"cell": {"a": 5.477, "b": 8.5, "c": 5.02}, "sites": [["Se", "8c", 0.1932, 0.1049, 0.1689]], "relaxed_in": "r²SCAN+rVV10", "starting_structure": "a calculated one from the Alexandria database"}, "values": {"conductivity_W_per_m_K": null}, "ground_state": {"method": "r²SCAN+rVV10", "program": "our DFT code", "energy_above_hull_meV_per_atom": 39, "magnetic_order": "none"}, "notes_on_the_results": {"notes": ["No conductivity was calculated, since the Boltzmann equation needs every phonon to be real.", "There are imaginary modes at 2 of the 8 wavevectors that were calculated. The lowest calculated mode is 30i cm⁻¹ at the zone-boundary point q = (1, 0, 0) ≡ (0, 1, 0). So the crystal would distort at 0 K, unless zero-point motion prevents it. Heat can make such a structure stable, which harmonic phonons can't show.", "The remaining notes are on the crystal's structure and ground state.", "Another structure of this formula, a measured one (COD 9008579) in space group P3_221, lies 39 meV per atom below the crystal."]}, "run_times": {"this_property": ["Our DFT code, r²SCAN+rVV10 single point, 7 runs (4 atoms, 256 k-points): 13 to 16 s each on 4 vCPUs (AMD EPYC), summing to 1.8 min.", "Our DFT code, r²SCAN+rVV10 single point, 33 runs: from 8 s (8 atoms, 128 k-points) to 23 s (16 atoms, 64 k-points) on 16 vCPUs, summing to 7.5 min.", "phonopy, phonon spectrum and thermal properties from given force constants (4 atoms): 1 s on 4 vCPUs (AMD EPYC).", "phonopy, phonon density of states from given force constants (4 atoms): 1 s on 4 vCPUs (AMD EPYC).", "Together these used 2.1 vCPU-hours."]}}